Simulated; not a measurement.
{"formula": "Rb2Hg3Se4", "space_group": "Ibam", "property": "electric field gradients and quadrupole couplings", "method": {"name": "r²SCAN+rVV10", "program": "dft", "known_error": "These runs use's own PAW data, which differ from the ground state's."}, "notes": ["The gradients are for atoms at rest. Vzz is the tensor's principal value of largest size. A coupling is the size of eQVzz/h, for the isotope's tabulated quadrupole moment Q (Stone, IAEA, INDC(NDS)-0833, 2021). A site's number counts its element's sites in the structure's order.", "Spin–orbit coupling is left out, which can move the gradients at and beside Hg. In our tests it moved some heavy elements' by next to nothing, and Bi's in Bi₂Se₃ by over half.", "The remaining notes are on the crystal's structure and ground state.", "The gap in r²SCAN+rVV10 is typically 20 to 30% too narrow, by our tests."], "caution": "Some of these results are doubtful; see the notes after them.", "structure": {"cell": {"a": 6.424, "b": 11.704, "c": 14.492}, "sites": [["Rb", "8j", 0.2294, 0.3804, 0], ["Hg", "4a", 0, 0, 0.25], ["Hg", "8g", 0, 0.3391, 0.25], ["Se", "16k", 0.2236, 0.1315, 0.133]], "relaxed_in": "r²SCAN+rVV10", "starting_structure": "a calculated one from the Materials Project"}, "values": {"sites": {"Rb": {"Vzz_1e21_V_per_m2": 3.33, "asymmetry": 0.68, "isotope": "87Rb", "quadrupole_coupling_size_MHz": 10.8, "highest_NQR_line_MHz": 5.77}, "Hg1": {"Vzz_1e21_V_per_m2": 6.2, "asymmetry": 0.87, "Vzz_axis": "along a", "isotope": "201Hg", "quadrupole_coupling_size_MHz": 58.1, "highest_NQR_line_MHz": 32.5}, "Hg2": {"Vzz_1e21_V_per_m2": -59.8, "asymmetry": 0.12, "Vzz_axis": "towards a neighbouring Se", "isotope": "201Hg", "quadrupole_coupling_size_MHz": 560, "highest_NQR_line_MHz": 280}, "Se": {"Vzz_1e21_V_per_m2": -25.4, "asymmetry": 0.83}}}, "ground_state": {"method": "r²SCAN+rVV10", "program": "dft", "energy_above_hull_meV_per_atom": 0, "magnetic_order": "none"}, "notes_on_the_results": {"notes": ["We haven't compared a gradient at Hg1 and Hg2 with measurement, so the known error doesn't cover it.", "Where the asymmetry is near 1, Vzz's sign and axis say little."]}, "run_times": {"this_property": ["r²SCAN+rVV10 single point with electric field gradients (18 atoms, 80 k-points): 33 s on 4 vCPUs (Intel Xeon)."]}}